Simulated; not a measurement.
{"formula": "Li2NpZr2S6", "space_group": "C2/m", "property": "band gap", "method": {"name": "HSE06, without phonons or spin–orbit coupling", "program": "dft", "known_error": "In our tests HSE06 left no gap in two magnets that are measured to have one of about 1 eV or more."}, "notes": ["The calculation keeps the crystal's symmetry, so it could miss a gap that needs orbitals or charges to order, or atoms to pair.", "The remaining notes are on the crystal's structure and ground state.", "A partly filled 5f shell has several states in r²SCAN, and a calculation can end in one that is up to 0.1 eV per atom above the lowest, with another gap and another ranking of the magnetic orders. In our tests, r²SCAN's volumes for metals with moments on uranium, plutonium or americium ran from 6% too small to 15% too large.", "The ground state's moments on neptunium are the spins alone, without the orbital moments that spin–orbit coupling brings. The real moments on neptunium, and their order, may be quite different, and in many such metals they vanish.", "r²SCAN can give a metal moments that are too large, or that the real one lacks, and can choose the wrong order."], "caution": "The crystal's structure or ground state is in some doubt; see the notes after the results.", "values": {"band_gap_eV": 0.0}, "structure": {"cell": {"a": 6.507, "b": 11.396, "c": 6.544, "beta": 109.6}, "sites": [["Li", "4g", 0, 0.168, 0], ["Np", "2c", 0, 0, 0.5], ["Zr", "4h", 0, 0.3354, 0.5], ["S", "4i", 0.2675, 0, 0.2526], ["S", "8j", 0.2456, 0.322, 0.2567]], "relaxed_in": "r²SCAN", "starting_structure": "a calculated one from the Alexandria database"}, "ground_state": {"method": "r²SCAN", "program": "dft", "energy_above_hull_meV_per_atom": 58, "band_gap_eV": 0.0, "band_gap_with_spin_orbit_eV": 0.0, "magnetic_order": "antiferromagnetic"}, "notes_on_the_results": {"notes": ["The remaining notes are on the crystal's structure and ground state.", "The ground state's Fermi level lies about 0.5 eV above a gap of about 0.4 eV, with 2 electrons between them for every 22 atoms. DFT can miss strong correlation in the 5f bands of neptunium, so the real states at the Fermi level may be quite different."]}, "run_times": {"this_property": ["HSE06 single point with band energies, 2 runs (22 atoms, 32 k-points, bands at 9 k-points, spin-polarised): 11 to 15 min each on 32 vCPUs (Intel Xeon).", "PBEsol+U single point, 3 runs (22 atoms, 9 k-points, spin-polarised): 10 to 26 s each on 4 vCPUs (Intel Xeon), summing to 51 s.", "PBEsol+U search for the lowest filling of the orbitals (22 atoms, 9 k-points, spin-polarised, light settings): 40 s on 4 vCPUs (Intel Xeon).", "Together these used 14 vCPU-hours."]}}